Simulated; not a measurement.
{"formula": "ScPt", "space_group": "Pm-3m", "property": "relaxed structure and ground state", "method": {"name": "r²SCAN+D4", "program": "dft", "in_general": "The crystal is relaxed with density functional theory in a plane-wave PAW code, using r²SCAN+D4, with spin. That is r²SCAN, a meta-GGA functional, with the D4 correction for dispersion forces. DFT starts from a learned potential's guess (PET-MAD or PET-OMat) where that lies near the starting structure, and from the starting structure too where the guess goes far. A few collinear magnetic orders are tried wherever a moment survives, and the relaxation keeps the starting symmetry unless such an order lowers it. All this is at 0 K, for perfectly ordered crystals, without zero-point energy, spin–orbit coupling or a Hubbard U. D4 adds an attraction between pairs of atoms, whose strength goes by their elements, their numbers of neighbours and their estimated charges, and a term for triples. For many elements the pairs' strength can change abruptly with the number of neighbours, which put steps of up to 40 meV per atom in the energies of their measured crystals as we scaled the cells. Such steps turned up with Be, Na, Mg, K, Ca, Cr, Mn, Fe, Co, Ni, Rb, Sr, Tc, Ru, Pd, In, Sn, Cs, Ba, Eu, Re, Os, Tl and Pb, though seldom with some of them. Smaller ones, of up to about 7 meV per atom, also turned up with some of the other elements, most often Mo and W."}, "values": {"volume_Å3_per_atom": 17.56, "density_g_per_cm3": 11.35, "formation_energy_eV_per_atom": -1.308, "band_gap_eV": 0.0, "magnetic_order": "none"}, "structure": {"cell": {"a": 3.275}, "sites": [["Sc", "1a", 0, 0, 0], ["Pt", "1b", 0.5, 0.5, 0.5]], "relaxed_in": "r²SCAN+D4", "starting_structure": "a measured one from the Crystallography Open Database", "before_relaxation": {"space_group": "Pm-3m", "cell": {"a": 3.268}, "sites": [["Sc", "1a", 0, 0, 0], ["Pt", "1b", 0.5, 0.5, 0.5]]}}, "measured": ["Measured at an unlisted temperature: a = 3.268 Å (Physical Review, Section A 137, 119, 1965; COD 1523662). The relaxed volume is 0.6% larger."], "notes_on_the_results": {"notes": ["Relaxed ScPt: space group Pm-3m, 2 atoms in the primitive cell, 17.56 Å³ per atom, 11.35 g/cm³", "Neighbours: Sc has 8 Pt at 2.84 Å and 6 Sc at 3.27 Å. Pt has 8 Sc at 2.84 Å and 6 Pt at 3.27 Å.", "Formation energy: −1.308 eV per atom, from hcp Sc (space group P6_3/mmc, ferromagnetic in r²SCAN+D4, unlike the real metal; the moments lower it by about 40 meV per atom) and fcc Pt (space group Fm-3m).", "Magnetism: no moments. No lower state came from starting with parallel spins.", "Band gap (r²SCAN+D4): none, so it is a metal. The density of states at the Fermi level, averaged over about 0.1 eV, is 0.54 per eV per atom."]}, "run_times": {"this_calculation": ["r²SCAN+D4 single point, 4 runs (2 atoms): from 5 s (256 k-points, spin-polarised) to 5 s (1,458 k-points, spin-polarised, light settings) on 4 vCPUs (Intel Xeon), summing to 20 s.", "r²SCAN+D4 relaxation, 2 runs (2 atoms): 8 s (2,916 k-points, 5 steps) and 10 s (5,488 k-points, 3 steps) on 4 vCPUs (Intel Xeon).", "r²SCAN+D4 single point with band energies (2 atoms, 1,372 k-points, bands at 204 k-points): 5 s on 4 vCPUs (Intel Xeon).", "Together these used 2.9 vCPU-minutes."]}}